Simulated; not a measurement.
{"formula": "BaSrLaBiO6", "space_group": "P222", "property": "Bader charges", "method": {"name": "r²SCAN, with Bader's analysis of the density", "program": "our DFT code", "known_error": "In our tests on over 100 crystals, our DFT code's and VASP's mean charges of an element differed by 0.01 e in the median, and by about 0.3 e at most, in perchlorates, where our DFT code's match a calculation with all the electrons."}, "notes": ["A Bader charge is not an oxidation state: in a salt it's usually smaller, and in an alloy it also counts how the atoms share the space.", "Our own script averages the atoms' charges, and gives any maximum of the density on a bond between two like atoms of a non-metal or metalloid to those atoms.", "The values leave out spin–orbit coupling.", "The remaining notes are on the crystal's structure and ground state.", "The gap in r²SCAN is typically 20 to 30% too narrow, by our tests."], "values": {"mean_charges_e": {"Ba": 1.59, "Sr": 1.65, "La": 2.1, "Bi": 2.58, "O": -1.32}, "mean_basin_volumes_Å3": {"Ba": 24.3, "Sr": 18.2, "La": 17.8, "Bi": 12.4, "O": 15.6}}, "structure": {"cell": {"a": 8.738, "b": 8.745, "c": 8.698}, "sites": [["Ba", "1a", 0, 0, 0], ["Ba", "1b", 0.5, 0, 0], ["Ba", "1c", 0, 0.5, 0], ["Ba", "1f", 0.5, 0, 0.5], ["Sr", "1d", 0, 0, 0.5], ["Sr", "1e", 0.5, 0.5, 0], ["Sr", "1g", 0, 0.5, 0.5], ["Sr", "1h", 0.5, 0.5, 0.5], ["La", "4u", 0.2502, 0.2517, 0.7486], ["Bi", "4u", 0.2493, 0.2529, 0.2538], ["O", "4u", 0.0142, 0.2364, 0.2053], ["O", "4u", 0.2204, 0.4865, 0.3024], ["O", "4u", 0.2057, 0.2019, 0.4861], ["O", "4u", 0.275, 0.016, 0.2132], ["O", "4u", 0.2921, 0.2987, 0.0179], ["O", "4u", 0.4848, 0.2765, 0.3011]], "relaxed_in": "r²SCAN", "starting_structure": "a calculated one from the Materials Project"}, "ground_state": {"method": "r²SCAN", "program": "our DFT code", "energy_above_hull_meV_per_atom": 25, "magnetic_order": "none"}, "notes_on_the_results": {"notes": ["The remaining notes are on the crystal's structure and ground state.", "Another structure of this formula, one from the Materials Project in space group P-1, lies 14 meV per atom below the crystal."]}, "run_times": {"this_property": ["Our DFT code, r²SCAN single point with Bader charges (40 atoms, 54 k-points): 56 s on 16 vCPUs (Intel Xeon)."]}}